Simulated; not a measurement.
{"subject": "Diffusion of one Nb adatom at a B step (with a triangular microfacet) of Cu(111)", "series": ["Adatoms at a B step (with a triangular microfacet) of Cu(111), in which the adatom changes", "Nb adatoms at a B step (with a triangular microfacet) of metals' close-packed faces, in which the substrate's metal changes"], "substrate": "The cell has Cu₉₆ and one adatom, in 10.07 × 11.81 Å at 90°, and is 24.2 Å high. It was cut from the fcc crystal (a = 3.561 Å in r²SCAN+rVV10), with close-packed rows along x, and its lowest 48 atoms are held. The slab is the vicinal (3 3 2) face, whose straight steps have no kinks and lie only five or six rows apart. The clean slab was relaxed in each semilocal method, also from one random shake, which found nothing lower by over 0.02 eV. No other reconstruction was tried, whatever the real face does.", "method": {"r²SCAN+rVV10": "Plane-wave PAW in the DFT code, with a cutoff of 450 eV (the middle of a smooth one), 3 × 3 k-points centred on Γ, Gaussian smearing of 0.15 eV extrapolated to zero, and a dipole correction. Spin is collinear, with a free moment. Each site and saddle is converged to 0.03 eV/Å on DFT's own forces, and each saddle's DFT curvature along its path is negative or nearly zero, unless a doubt says otherwise. Forces had an SCF tolerance of 1e-6 eV an atom, which is looser than the default. Each energy had the default, and the program's search for lower electronic states.", "PBEsol": "Converged in the same way at its own lattice constant (+0.1%), with a cutoff of 420 eV. r²SCAN+rVV10's points didn't give its barriers, so it had a search of its own, from those paths.", "RPBE": "Converged in the same way at its own lattice constant (+3.2%), with a cutoff of 420 eV. r²SCAN+rVV10's points didn't give its barriers, so it had a search of its own, from those paths.", "search": "The learned potential PET-MAD-S v1.6.0 and then PET-OMat-S v1.0.0, corrected to this case's 57 r²SCAN+rVV10 points, proposed the structures. From 17 unlike places it found 8 sites and traced 5 paths between sites, and 1 exchange with one surface atom, of which DFT followed the lowest if it came within about 0.6 eV of the hops. Every energy here is DFT's, but which sites a saddle joins, and the stability of each point in other directions, rest on that corrected potential.", "left_out": "The energies have no zero-point or thermal part, and no spin–orbit coupling. The cell is neutral, and the surface has no defects but those named."}, "known_errors": ["Against 5 measured barriers along steps, r²SCAN+rVV10's median error is 35% (0.27 eV), and against 10 measured Ehrlich–Schwoebel barriers it is 0.15 eV (120% of their mean size), with 0.68 eV the worst. PBEsol's are 39% and 136%, and RPBE's 30% and 98%. Always guessing the median measured value would err by 18% and 0.05 eV (44%), so both miss our marks. It was noticed afterwards that one measured descent probably counts from a trap at the step's brink. Counted so, r²SCAN+rVV10's median error falls to 0.10 eV (85%), which still misses. Real steps have kinks, at which descent can be easier. On flat faces, mostly of metals, r²SCAN+rVV10's barriers have a median error of 26% against 87 measurements, which misses our mark of 20%.", "Against 26 measured adsorption energies of metal atoms, nearly all on metals, r²SCAN+rVV10's median error is 26% (0.53 eV; always guessing the measured median gives 15%), and it binds too strongly in 21. That misses our mark of 10%.", "A harder search from other starts, begun on another potential, was made for 7 random cases of this sort (1 slower one had not ended, and may do worse). It changed none of 27 barriers by over 0.03 eV, and 1 more had a value in only one of the searches. Rearranged structures are only met by chance, and it met one over 0.1 eV below the usual search's lowest in none of those cases.", "In 4 random cases at steps, one more layer with a finer k-mesh and more vacuum changed barriers by a mean of 0.02 eV (4% of their mean size) and at most 0.05 eV, and adsorption energies by a mean of 0.01 eV (1% or less of their mean size) and at most 0.01 eV. It changed one case's Ehrlich–Schwoebel barriers by more, from +0.09 to -0.06 eV by a hop, and from -0.07 to -0.16 by exchange. Wider terraces weren't tried. "], "meanings": "An adsorption energy is from the clean slab and the free atom, and is negative where the atom binds. The terrace's hop runs along the step, between the first and second rows behind the edge's own. A barrier for descending counts from the lowest site at the brink, or from the terrace's if the brink has none. An Ehrlich–Schwoebel barrier is the descent's saddle less that of the terrace's hop. In an exchange the adatom takes the place of an atom of the edge, and pushes it out to the step's foot. Exchange on the terrace and along the foot isn't covered, though on some (100) faces it is the terrace's easier move. Here the descents count from the brink in r²SCAN+rVV10 and RPBE, but from the terrace in PBEsol, so those barriers aren't like for like.", "doubts": ["Some of these results are doubtful; see the notes after them."], "energies_eV": {"barrier for hopping on the terrace": {"r²SCAN+rVV10": 0.015, "PBEsol": 0.042, "RPBE": 0.039}, "barrier for hopping along the step's foot": {"r²SCAN+rVV10": 0.194, "PBEsol": 0.266, "RPBE": 0.193}, "barrier for descending by a hop": {"r²SCAN+rVV10": 0.831, "PBEsol": 0.991, "RPBE": 0.804}, "Ehrlich–Schwoebel barrier, by a hop": {"r²SCAN+rVV10": 0.827, "PBEsol": 0.949, "RPBE": 0.767}, "barrier for descending by exchange": {"r²SCAN+rVV10": 0.027, "PBEsol": 0.03, "RPBE": 0.007}, "Ehrlich–Schwoebel barrier, by exchange": {"r²SCAN+rVV10": 0.022, "PBEsol": -0.012, "RPBE": -0.03}, "energy at the step's foot, from the terrace": {"r²SCAN+rVV10": -1.033, "RPBE": -0.902}, "adsorption energy at the step's foot": {"r²SCAN+rVV10": -4.515, "PBEsol": -5.275, "RPBE": -3.958}, "adsorption energy in the rearranged structure": {"r²SCAN+rVV10": -4.907}}, "agreement_between_methods": ["The barrier for hopping along the step's foot spans 0.073 eV among these 3 methods, or 34% of their mean size.", "They disagree on the sign of the Ehrlich–Schwoebel barrier, by exchange.", "The adsorption energy at the step's foot spans 1.317 eV among these 3 methods, or 29% of their mean size.", "Of descent by a hop and descent by exchange, descent by exchange is lower in r²SCAN+rVV10, PBEsol and RPBE."], "rates_per_second": {"about": "At 25, 100, 250 and 400 °C, for crossing one copy of that saddle from the site that its barrier counts from, by transition-state theory with no tunnelling or recrossing. Every method takes r²SCAN+rVV10's prefactors, which treat the adatom alone, on a held slab, as a quantum harmonic oscillator. The prefactors haven't been checked against measurements, and an error of 0.1 eV in a barrier changes a rate 49-fold at 25 °C and 5.6-fold at 400 °C.", "hopping on the terrace": {"prefactor": "1.3e12, 1.3e12, 1.3e12, 1.3e12 (from vibrations of 1.3, 2.6 and 4.7 THz at the site, and 2.6 and 4.7 THz across the saddle)", "note": "The barrier is under 3 kT from 25 °C in r²SCAN+rVV10, PBEsol and RPBE. The motion is then no longer by separate hops, and the rate is only a scale.", "r²SCAN+rVV10": "7.4e11, 8.3e11, 9.5e11, 1.0e12", "PBEsol": "2.6e11, 3.6e11, 5.2e11, 6.4e11", "RPBE": "2.9e11, 3.9e11, 5.6e11, 6.7e11", "fastest_over_slowest": "2.9, 2.3, 1.8, 1.6"}, "hopping along the step's foot": {"prefactor": "1.9e12, 1.9e12, 1.9e12, 1.9e12 (from vibrations of 2.3, 3.7 and 4.3 THz at the site, and 4.1 and 4.7 THz across the saddle)", "r²SCAN+rVV10": "1.0e9, 4.6e9, 2.6e10, 6.8e10", "PBEsol": "6.1e7, 4.9e8, 5.3e9, 2.0e10", "RPBE": "1.0e9, 4.7e9, 2.7e10, 6.9e10", "fastest_over_slowest": "17, 9.7, 5, 3.5"}, "descending by a hop": {"prefactor": "1.9e12, 1.9e12, 1.9e12, 1.9e12 (from vibrations of 2.0, 2.3 and 4.7 THz at the site, and 2.6 and 4.3 THz across the saddle)", "r²SCAN+rVV10": "1.7e-2, 1.1e1, 1.9e4, 1.1e6", "PBEsol": "3.4e-5, 7.9e-2, 5.4e2, 7.3e4", "RPBE": "4.9e-2, 2.7e1, 3.4e4, 1.8e6", "fastest_over_slowest": "1.4e3, 3.4e2, 63, 25"}, "descending by exchange": {"prefactor": "1.3e12, 1.3e12, 1.3e12, 1.3e12 (assumed to be that for hopping on the terrace, so these rates may be tenfold off or more)", "note": "The barrier is under 3 kT from 25 °C in r²SCAN+rVV10, PBEsol and RPBE. The motion is then no longer by separate hops, and the rate is only a scale.", "r²SCAN+rVV10": "4.6e11, 5.7e11, 7.2e11, 8.3e11", "PBEsol": "4.1e11, 5.2e11, 6.8e11, 7.9e11", "RPBE": "1.0e12, 1.1e12, 1.1e12, 1.2e12", "fastest_over_slowest": "2.4, 2, 1.7, 1.5"}}, "sites_and_saddles_in_r²SCAN+rVV10": {"terrace site": {"nearest_neighbours_A": "2 Cu at 2.45, 1 Cu at 2.63", "distance_beyond_the_edge's_row_A": -4.0, "height_over_the_edge's_row_A": 2.01, "most_displaced_atom_of_the_slab": "Cu, by 0.13 Å", "adatom's_Bader_charge_e": 0.68, "adatom's_Hirshfeld_moment_muB": 2.68, "cell's_moment_muB": 3.03, "change_in_the_work_function_eV": -0.73, "atoms_around_the_adatom_A": "Nb 0.00 0.00 0.00; Cu -1.35 0.05 -2.04; Cu 1.36 0.05 -2.04; Cu 0.00 2.15 -1.52; Cu 0.00 -2.03 -2.21; Cu -2.51 2.16 -1.54; Cu 2.51 2.16 -1.54; Cu -2.52 -2.10 -2.31; Cu 2.53 -2.10 -2.31; Cu 0.00 1.14 -3.85"}, "saddle on the terrace": {"energy_over_the_terrace_site_eV": 0.015, "nearest_neighbours_A": "1 Cu at 2.44, 1 Cu at 2.45, 1 Cu at 2.74, 1 Cu at 2.85", "distance_beyond_the_edge's_row_A": -3.27, "height_over_the_edge's_row_A": 2.01, "most_displaced_atom_of_the_slab": "Cu, by 0.14 Å", "adatom's_Bader_charge_e": 0.67, "adatom's_Hirshfeld_moment_muB": 2.7, "cell's_moment_muB": 3.0, "change_in_the_work_function_eV": -0.76, "adatom's_rough_share_of_the_motion_along_the_path": 0.93, "atoms_around_the_adatom_A": "Nb 0.00 0.00 0.00; Cu 0.76 -0.73 -2.20; Cu -0.62 1.57 -1.78; Cu -1.78 -0.66 -1.98; Cu 1.90 1.41 -1.60; Cu -0.55 -2.80 -2.41; Cu -3.09 1.46 -1.67; Cu 3.23 -0.67 -2.05; Cu 0.69 3.57 -1.39; Cu -0.55 0.42 -3.98"}, "site at the brink": {"energy_over_the_terrace_site_eV": 0.01, "nearest_neighbours_A": "2 Cu at 2.48, 1 Cu at 2.53", "distance_beyond_the_edge's_row_A": -1.47, "height_over_the_edge's_row_A": 2.0, "most_displaced_atom_of_the_slab": "Cu, by 0.09 Å", "adatom's_Bader_charge_e": 0.65, "adatom's_Hirshfeld_moment_muB": 2.7, "cell's_moment_muB": 2.89, "change_in_the_work_function_eV": -0.76, "atoms_around_the_adatom_A": "Nb 0.00 0.00 0.00; Cu -1.33 -0.34 -2.07; Cu 1.33 -0.34 -2.07; Cu 0.00 1.86 -1.71; Cu 0.00 -2.42 -2.31; Cu -2.48 1.76 -1.65; Cu 2.48 1.76 -1.65; Cu 0.00 0.81 -3.93"}, "saddle of the descent by a hop": {"energy_over_the_terrace_site_eV": 0.841, "nearest_neighbours_A": "1 Cu at 2.44, 1 Cu at 2.45", "distance_beyond_the_edge's_row_A": 0.94, "height_over_the_edge's_row_A": 1.75, "most_displaced_atom_of_the_slab": "Cu, by 0.11 Å", "adatom's_Bader_charge_e": 0.56, "adatom's_Hirshfeld_moment_muB": 3.22, "cell's_moment_muB": 3.36, "change_in_the_work_function_eV": -0.81, "adatom's_rough_share_of_the_motion_along_the_path": 0.96, "atoms_around_the_adatom_A": "Nb 0.00 0.00 0.00; Cu 1.34 -0.63 -1.94; Cu -1.37 -0.62 -1.93; Cu -0.01 -2.69 -2.13; Cu -0.02 0.58 -3.61; Cu 3.77 -0.61 -1.87; Cu -3.81 -0.61 -1.87"}, "saddle of the descent by exchange": {"energy_over_the_terrace_site_eV": 0.037, "nearest_neighbours_A": "1 Cu at 2.44, 1 Cu at 2.48, 1 Cu at 2.52", "distance_beyond_the_edge's_row_A": -1.01, "height_over_the_edge's_row_A": 1.84, "most_displaced_atom_of_the_slab": "Cu, by 0.48 Å", "adatom's_Bader_charge_e": 0.68, "adatom's_Hirshfeld_moment_muB": 2.49, "cell's_moment_muB": 2.64, "change_in_the_work_function_eV": -0.68, "adatom's_rough_share_of_the_motion_along_the_path": 0.25, "atoms_around_the_adatom_A": "Nb 0.00 0.00 0.00; Cu -0.11 1.80 -1.65; Cu 1.21 -0.86 -1.99; Cu -1.37 -0.83 -1.94; Cu 2.30 1.27 -1.56; Cu -2.52 1.29 -1.57; Cu -0.09 -2.93 -2.28; Cu -0.09 0.36 -3.80"}, "site at the step's foot": {"energy_over_the_terrace_site_eV": -1.033, "nearest_neighbours_A": "1 Cu at 2.54, 1 Cu at 2.55, 1 Cu at 2.56, 1 Cu at 2.60, 1 Cu at 2.62", "distance_beyond_the_edge's_row_A": 2.28, "height_over_the_edge's_row_A": 0.08, "most_displaced_atom_of_the_slab": "Cu, by 0.10 Å", "adatom's_Bader_charge_e": 0.81, "adatom's_Hirshfeld_moment_muB": 2.08, "cell's_moment_muB": 2.61, "change_in_the_work_function_eV": -0.33, "atoms_around_the_adatom_A": "Nb 0.00 0.00 0.00; Cu 1.24 1.12 -1.92; Cu -0.04 -1.09 -2.31; Cu -1.33 1.10 -1.89; Cu 1.21 -2.27 -0.42; Cu -1.29 -2.25 -0.42; Cu 2.46 -1.03 -2.16; Cu -0.05 3.18 -1.46; Cu -2.55 -1.03 -2.17"}, "saddle along the step's foot": {"energy_over_the_terrace_site_eV": -0.839, "nearest_neighbours_A": "1 Cu at 2.41, 1 Cu at 2.45, 2 Cu at 2.71", "distance_beyond_the_edge's_row_A": 2.25, "height_over_the_edge's_row_A": 0.07, "most_displaced_atom_of_the_slab": "Cu, by 0.25 Å", "adatom's_Bader_charge_e": 0.8, "adatom's_Hirshfeld_moment_muB": 2.25, "cell's_moment_muB": 2.79, "change_in_the_work_function_eV": -0.33, "adatom's_rough_share_of_the_motion_along_the_path": 0.89, "atoms_around_the_adatom_A": "Nb 0.00 0.00 0.00; Cu 0.00 1.24 -2.06; Cu 0.00 -2.41 -0.40; Cu 1.23 -1.01 -2.19; Cu -1.24 -1.01 -2.18; Cu 2.48 1.09 -1.77; Cu -2.49 1.09 -1.77; Cu 2.46 -2.16 -0.40; Cu -2.46 -2.16 -0.40; Cu 1.27 3.24 -1.47; Cu -1.28 3.24 -1.47; Cu 0.00 0.00 -4.17; Cu 0.00 -3.24 -2.66"}, "rearranged structure": {"energy_over_the_terrace_site_eV": -1.425, "nearest_neighbours_A": "1 Cu at 2.58, 2 Cu at 2.60, 1 Cu at 2.61, 1 Cu at 2.62, 1 Cu at 2.63, 1 Cu at 2.65, 1 Cu at 2.66", "distance_beyond_the_edge's_row_A": 0.2, "height_over_the_edge's_row_A": 0.19, "most_displaced_atom_of_the_slab": "Cu, by 2.75 Å, with its neighbours 1 Cu at 2.37, 2 Cu at 2.44, 1 Cu at 2.54, 1 Nb at 2.61 Å", "adatom's_Bader_charge_e": 0.96, "adatom's_Hirshfeld_moment_muB": 1.26, "cell's_moment_muB": 1.82, "change_in_the_work_function_eV": -0.13, "atoms_around_the_adatom_A": "Nb 0.00 0.00 0.00; Cu 1.27 1.03 -1.99; Cu 2.58 -0.18 -0.23; Cu -2.59 -0.18 -0.16; Cu -1.63 2.04 0.15; Cu -1.29 1.01 -2.04; Cu -0.01 -1.14 -2.38; Cu -1.27 -2.27 -0.49; Cu 1.26 -2.29 -0.49; Cu -0.04 3.11 -1.52; Cu 2.50 -1.17 -2.42; Cu -2.53 -1.17 -2.40"}}, "clean_surface": {"work_function_eV": {"r²SCAN+rVV10": 4.74, "PBEsol": 4.77, "RPBE": 4.43}}, "free_atom": {"moment_muB": {"r²SCAN+rVV10": 5.0, "PBEsol": 5.0, "RPBE": 5.0}, "has_fractional_occupations_in": ["PBEsol"]}, "notes_on_the_results": {"doubts": ["The search met a structure in which the atom has gone beneath the surface, or displaced or reacted with its atoms, and which is 0.39 eV lower in r²SCAN+rVV10, 0.55 eV lower in PBEsol and 0.56 eV lower in RPBE. So any barriers are those of a metastable adatom. In r²SCAN+rVV10 that structure is the exchange's end.", "At the saddle on the terrace the curvature along the estimated path is +0.13 eV/Å² in RPBE, so it may be a shallow dip beside a slightly higher saddle.", "The methods give the adatom unlike spins at its lowest site, with 2.1 μB in r²SCAN+rVV10, 0.7 μB in PBEsol and 1.9 μB in RPBE."]}, "run_times": ["r²SCAN+rVV10 relaxation of a bulk metal in the DFT code (1 atoms): 8 s on 8 vCPUs (AMD EPYC).", "r²SCAN+rVV10 relaxation of a clean slab (96 atoms): 491 s on 16 vCPUs (AMD EPYC).", "search for sites and paths on the learned potential PET-MAD-S v1.6.0 (97 atoms): 504 s on 8 vCPUs (Intel Xeon).", "r²SCAN+rVV10 single points that steer the search in the DFT code, 11 runs (97 atoms): 317 to 591 s each on 16 vCPUs (AMD EPYC, AMD EPYC 9755, Intel Xeon, Intel Xeon 6975P-C).", "search for sites and paths on the learned potential PET-OMat-S v1.0.0, corrected to the DFT points so far, 20 runs (97 atoms): 178 to 743 s each on 8 vCPUs (AMD EPYC, Intel Xeon).", "r²SCAN+rVV10 points that settle a minimum, and its search for lower states, in the DFT code, 6 runs (97 atoms): 656 to 3,103 s each on 16 vCPUs (AMD EPYC, Intel Xeon).", "r²SCAN+rVV10 points that settle a saddle, and its search for lower states, in the DFT code, 6 runs (97 atoms): 1,111 to 3,867 s each on 16 vCPUs (AMD EPYC, Intel Xeon).", "r²SCAN+rVV10 single point of a clean slab, with the search for lower states, in the DFT code (96 atoms): 538 s on 16 vCPUs (AMD EPYC).", "r²SCAN+rVV10 states of a free atom in the DFT code (1 atoms): 89 s on 8 vCPUs (AMD EPYC).", "r²SCAN+rVV10 single points for the adatom's vibrations in the DFT code, 6 runs (97 atoms): 743 to 1,372 s each on 16 vCPUs (AMD EPYC).", "PBEsol relaxation of a bulk metal in the DFT code (1 atoms): 7 s on 8 vCPUs (AMD EPYC).", "PBEsol relaxation of a clean slab, 2 runs (96 atoms): 31 to 380 s each on 16 vCPUs (AMD EPYC).", "PBEsol single point of a clean slab, with the search for lower states, in the DFT code (96 atoms): 314 s on 16 vCPUs (AMD EPYC).", "PBEsol states of a free atom in the DFT code (1 atoms): 28 s on 8 vCPUs (AMD EPYC).", "PBEsol points that settle a minimum, and its search for lower states, in the DFT code, 3 runs (97 atoms): 651 to 1,302 s each on 16 vCPUs (AMD EPYC, Intel Xeon).", "PBEsol points that settle a saddle, and its search for lower states, in the DFT code, 4 runs (97 atoms): 530 to 3,199 s each on 16 vCPUs (AMD EPYC, Intel Xeon).", "PBEsol single points that steer the search in the DFT code, 2 runs (97 atoms): 11 to 17 s each on one H100.", "PBEsol points that settle a saddle, and its search for lower states, in the DFT code (97 atoms): 36 s on one H100.", "PBEsol points that settle a minimum, and its search for lower states, in the DFT code, 2 runs (97 atoms): 35 to 38 s each on one H100.", "RPBE relaxation of a bulk metal in the DFT code (1 atoms): 6 s on 8 vCPUs (AMD EPYC).", "RPBE relaxation of a clean slab, 2 runs (96 atoms): 41 to 372 s each on 16 vCPUs (AMD EPYC).", "RPBE single point of a clean slab, with the search for lower states, in the DFT code (96 atoms): 398 s on 16 vCPUs (AMD EPYC).", "RPBE states of a free atom in the DFT code (1 atoms): 17 s on 8 vCPUs (AMD EPYC).", "RPBE points that settle a minimum, and its search for lower states, in the DFT code, 3 runs (97 atoms): 988 to 2,289 s each on 16 vCPUs (Intel Xeon).", "RPBE points that settle a saddle, and its search for lower states, in the DFT code, 4 runs (97 atoms): 477 to 1,112 s each on 16 vCPUs (AMD EPYC, Intel Xeon).", "RPBE single points that steer the search in the DFT code, 4 runs (97 atoms): 14 to 17 s each on one H100.", "RPBE points that settle a saddle, and its search for lower states, in the DFT code, 3 runs (97 atoms): 46 to 132 s each on one H100.", "RPBE points that settle a minimum, and its search for lower states, in the DFT code, 2 runs (97 atoms): 31 to 49 s each on one H100."]}